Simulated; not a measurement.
{"formula": "Nb3Al", "space_group": "Pm-3n", "property": "relaxed structure and ground state", "method": {"name": "r²SCAN", "program": "VASP 6.6.1", "in_general": "The crystal is relaxed with density functional theory in VASP, a plane-wave PAW code, using r²SCAN, a meta-GGA functional, with spin. DFT starts from a learned potential's guess (PET-MAD or PET-OMat) where that lies near the starting structure, and from the starting structure too where the guess goes far. A few collinear magnetic orders are tried wherever a moment survives, and the relaxation keeps the starting symmetry unless such an order lowers it. All this is at 0 K, for perfectly ordered crystals, without zero-point energy, spin–orbit coupling, a Hubbard U or long-range dispersion forces. VASP gives the energies, forces and stresses, and our own optimiser moves the atoms and the cell, with the stress corrected for the finite cutoff."}, "structure": {"cell": {"a": 5.181}, "sites": [["Nb", "6c", 0.25, 0, 0.5], ["Al", "2a", 0, 0, 0]], "relaxed_in": "r²SCAN", "starting_structure": "a calculated one from the Materials Project", "before_relaxation": {"space_group": "Pm-3n", "cell": {"a": 5.207}, "sites": [["Nb", "6c", 0.25, 0, 0.5], ["Al", "2a", 0, 0, 0]]}}, "values": {"volume_Å3_per_atom": 17.38, "density_g_per_cm3": 7.3, "formation_energy_eV_per_atom": -0.226, "cohesive_energy_eV_per_atom": 5.93, "band_gap_eV": 0.0, "magnetic_order": "none"}, "notes_on_the_results": {"notes": ["Relaxed Nb₃Al: space group Pm-3n, 8 atoms in the primitive cell, 17.38 Å³ per atom, 7.30 g/cm³", "Neighbours: Nb has 10 Nb (2 at 2.59 and 8 at 3.17 Å) and 4 Al at 2.90 Å. Al has 12 Nb at 2.90 Å [icosahedron].", "Formation energy: −0.226 eV per atom, from bcc Nb (space group Im-3m) and fcc Al (space group Fm-3m).", "Cohesive energy: 5.93 eV per atom, from free atoms. The elements' own are Nb 6.40, Al 3.60. These all leave out spin–orbit coupling, which usually lowers a free atom's energy more than a bound one's, and so would probably lower the crystal's cohesive energy by up to about 0.06 eV per atom.", "Magnetism: no moments. Weak ones appear on a coarse mesh of k-points, but not on the finest.", "Band gap (r²SCAN): none, so it is a metal. The density of states at the Fermi level, averaged over about 0.1 eV, is 1.65 per eV per atom."]}, "run_times": {"this_calculation": ["VASP, r²SCAN single point, 9 runs: from 52 s (8 atoms, 32 k-points, spin-polarised, light settings) to 11 min (16 atoms, 128 k-points, spin-polarised, light settings) on 4 vCPUs, summing to 37 min.", "VASP, r²SCAN single point, 2 runs (16 atoms, 128 k-points, spin-polarised, light settings): 4.4 to 5.2 min each on 16 vCPUs (Intel Xeon).", "The learned potential PET-OMat, finite-difference Hessian to precondition DFT's relaxation, 2 runs (8 atoms): 9 to 11 s each on 4 vCPUs (AMD EPYC).", "VASP, r²SCAN relaxation, 2 runs (8 atoms, 128 k-points, spin-polarised, 2 steps): 2.8 to 3.3 min each on 16 vCPUs (AMD EPYC).", "VASP, r²SCAN single point with band energies (8 atoms, 500 k-points, bands at 48 k-points): 3.0 min on 4 vCPUs (AMD EPYC).", "Together these used 6.9 vCPU-hours."]}}